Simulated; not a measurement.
{"formula": "Lu2NiMnO6", "space_group": "P2_1/c", "property": "dielectric response", "method": {"name": "r²SCAN+U (U = 2.4 eV on Ni and 1.7 eV on Mn) finite displacements for the vibrations and the Born charges, by forces and Berry phases, and HSE06 perturbation theory for the electronic permittivity, at 0 K, in its magnetic order", "program": "dft", "known_error": "In our tests of this method on magnetic insulators in which HSE06 gave a value, most of them with a U, the electronic permittivity was typically 5% from the measured one (12 crystals, whose mean errors reached 10%), and the static one typically 7% (15, many measured at room temperature, whose mean errors reached 21%)."}, "notes": ["Perturbation theory here doesn't take r²SCAN with spin, so the electronic permittivity is HSE06's, on the same structure.", "The indices and the reflectance, at normal incidence, hold well below the gap and above the vibrations, and the polarisability is by Clausius and Mossotti's relation. A single permittivity is a mean over directions, and the single index and the reflectance follow from the mean electronic permittivity. The principal indices are listed lowest first, and the birefringence is their spread.", "Tensors have x along a and y in the plane of a and b, and a Born tensor is that of the atom at its site's listed position, with a row for each direction of the field. An element's sites are numbered in the structure's order.", "The listed frequencies are harmonic, at Γ and transverse, with each degenerate set given once. Stability away from Γ wasn't calculated.", "The remaining notes are on the crystal's structure and ground state.", "In our tests on oxides, the gap in r²SCAN with a U missed measured ones by 0.5 eV on average, and was about as often too wide as too narrow.", "r²SCAN+U can choose the wrong magnetic order, or give one to a crystal that really has none."], "values": {"static_permittivity": 16.4, "electronic_permittivity": 5.3, "ionic_permittivity": 11.1, "refractive_index": 2.3, "principal_refractive_indices": [2.272, 2.302, 2.332], "birefringence": 0.06, "reflectance_below_the_gap": 0.156, "electronic_polarisability_Å3_per_formula_unit": 14.8, "static_permittivity_tensor": [[17.0, 0, -0.2], [0, 15.2, 0], [-0.2, 0, 17.2]], "electronic_permittivity_tensor": [[5.28, 0, 0.05], [0, 5.44, 0], [0.05, 0, 5.19]], "born_charges_e": [{"site": "Lu", "mean": 3.83, "tensor": [[3.95, 0.19, 0.2], [0.25, 3.95, 0.1], [-0.13, 0.4, 3.59]]}, {"site": "Ni", "mean": 2.31, "tensor": [[2.19, 0.17, -0.13], [-0.08, 2.44, 0.04], [0.22, 0.12, 2.3]]}, {"site": "Mn", "mean": 4.02, "tensor": [[3.97, 0.41, 0.47], [-0.11, 4.1, -0.12], [-0.33, -0.18, 3.98]]}, {"site": "O1", "mean": -2.32, "tensor": [[-2.72, 0.42, -0.2], [0.6, -2.32, 0.21], [-0.14, -0.02, -1.91]]}, {"site": "O2", "mean": -2.36, "tensor": [[-2.1, -0.66, -0.48], [-0.42, -3.11, -0.59], [-0.24, -0.36, -1.86]]}, {"site": "O3", "mean": -2.32, "tensor": [[-2.21, 0.29, 0.32], [0.39, -1.79, 0.22], [0.57, 0.28, -2.95]]}], "infrared_active_frequencies_cm-1": [77, 112, 129, 164, 173, 176, 184, 197, 216, 260, 273, 274, 283, 295, 305, 321, 357, 375, 392, 415, 419, 440, 455, 471, 502, 510, 537, 552, 556, 567, 569, 583, 601], "permittivity_that_each_adds": [0.01, 0.06, 0.0, 2.1, 0.01, 1.55, 0.01, 0.36, 0.16, 0.0, 0.54, 0.99, 0.72, 0.04, 0.56, 0.01, 0.03, 0.0, 0.03, 0.42, 0.22, 0.28, 0.78, 0.75, 0.44, 0.17, 0.06, 0.0, 0.2, 0.4, 0.01, 0.22, 0.01], "other_optical_frequencies_cm-1": [103, 108, 121, 134, 135, 163, 263, 284, 312, 336, 354, 357, 427, 440, 478, 497, 498, 524, 528, 541, 567, 606, 641, 647], "highest_polar_longitudinal_frequency_cm-1": 695}, "structure": {"cell": {"a": 5.146, "b": 5.508, "c": 8.991, "beta": 124.28}, "sites": [["Lu", "4e", 0.2266, 0.075, 0.7485], ["Ni", "2a", 0, 0, 0], ["Mn", "2d", 0.5, 0, 0.5], ["O", "4e", 0.1429, 0.1843, 0.4443], ["O", "4e", 0.26, 0.7053, 0.4381], ["O", "4e", 0.3763, 0.0422, 0.2585]], "relaxed_in": "r²SCAN+U (U = 2.4 eV on Ni and 1.7 eV on Mn)", "starting_structure": "a calculated one from the Open Quantum Materials Database"}, "ground_state": {"method": "r²SCAN+U", "program": "dft", "energy_above_hull_meV_per_atom": 0, "magnetic_order": "ferromagnetic"}, "notes_on_the_results": {"notes": ["Of the 11.1 that the ions add to the mean permittivity, 2.10 comes from the vibration at 164 cm⁻¹ (kinetic energy 41% O, 31% Lu, 15% Ni and 14% Mn), 1.55 from that at 176 cm⁻¹ (35% Lu, 28% Ni, 25% O and 12% Mn) and 0.99 from that at 274 cm⁻¹ (57% Ni and 32% O). The polar vibrations' mean frequency, weighted by what each adds and taken over inverse squares, is 238 cm⁻¹.", "The lowest optical vibration's kinetic energy is 83% Lu and 11% O, and the highest one's 100% O.", "The structure's symmetry forbids piezoelectricity.", "For comparison, the crystal was relaxed again and calculated wholly in PBEsol, with a U of 3.9 eV on Mn and 6.2 eV on Ni. Its volume there is 0.5% smaller. Its gap on the k-mesh is then 1.96 eV. That gives a mean electronic permittivity of 6.33 and a static one of 17.6, with the lowest vibration at 74 cm⁻¹. That relaxation, and any run in PBEsol with phonons or Berry phases, count in this record's times, but not in its values."]}, "run_times": {"this_property": ["r²SCAN+U finite-difference Γ-point phonons with their ground state (20 atoms, 72 k-points, spin-polarised): 12 min on 16 vCPUs (Intel Xeon).", "r²SCAN+U single point with Berry-phase polarisation, 31 runs (20 atoms, 144 k-points, spin-polarised): 25 to 88 s each on 16 vCPUs, summing to 34 min.", "HSE06 single point (20 atoms, 24 k-points, spin-polarised): 63 s on 16 vCPUs (Intel Xeon).", "HSE06 DFPT permittivity and Born charges with their ground state (20 atoms, 24 k-points, further k-points of its own for the field's response, spin-polarised): 10 min on 32 vCPUs (Intel Xeon).", "PBEsol+U single point, 2 runs (20 atoms, spin-polarised): 21 s (54 k-points) and 60 s (200 k-points) on 4 vCPUs (Intel Xeon).", "PBEsol+U relaxation (20 atoms, 54 k-points, spin-polarised, 5 steps): 36 s on 4 vCPUs (Intel Xeon 6975P-C).", "PBEsol+U single point with band energies, 2 runs (20 atoms, 200 k-points, spin-polarised): 29 s (bands at 47 k-points) and 34 s (bands at 105 k-points) on 16 vCPUs (AMD EPYC).", "PBEsol+U single point with band energies (20 atoms, 200 k-points, bands at 30 k-points, spin-polarised): 54 s on 4 vCPUs (Intel Xeon 6975P-C).", "PBEsol+U DFPT Γ-point phonons, permittivity and Born charges with their ground state (20 atoms, 72 k-points, further k-points of its own for the field's response, spin-polarised): 4.8 min on 16 vCPUs (Intel Xeon).", "Together these used 20 vCPU-hours."]}}